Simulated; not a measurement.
{"formula": "LaPdBi", "space_group": "F-43m", "property": "relaxed structure and ground state", "method": {"name": "SCAN", "program": "VASP 6.6.1", "in_general": "The crystal is relaxed with density functional theory in VASP, a plane-wave PAW code, using SCAN, a meta-GGA functional, with spin. DFT starts from a learned potential's guess (PET-MAD or PET-OMat) where that lies near the starting structure, and from the starting structure too where the guess goes far. A few collinear magnetic orders are tried wherever a moment survives, and the relaxation keeps the starting symmetry unless such an order lowers it. All this is at 0 K, for perfectly ordered crystals, without zero-point energy, spin–orbit coupling, a Hubbard U or long-range dispersion forces. VASP gives the energies, forces and stresses, and our own optimiser moves the atoms and the cell, with the stress corrected for the finite cutoff.", "caveats": ["Spin–orbit coupling, which is left out, may narrow or close this gap. In our tests on 266 insulators with bismuth, pooled over methods from PBE and r²SCAN to hybrids and G₀W₀, it took 0.45 eV off the gap in the median, and up to 1.7."]}, "values": {"volume_Å3_per_atom": 27.23, "density_g_per_cm3": 9.24, "formation_energy_eV_per_atom": -1.141, "band_gap_eV": 0.42, "least_direct_gap_eV": 0.42, "magnetic_order": "none"}, "structure": {"cell": {"a": 6.888}, "sites": [["La", "4a", 0, 0, 0], ["Pd", "4c", 0.25, 0.25, 0.25], ["Bi", "4b", 0.5, 0.5, 0.5]], "relaxed_in": "SCAN", "starting_structure": "a calculated one from the Materials Project", "before_relaxation": {"space_group": "F-43m", "cell": {"a": 6.925}, "sites": [["La", "4a", 0, 0, 0], ["Pd", "4c", 0.25, 0.25, 0.25], ["Bi", "4b", 0.5, 0.5, 0.5]]}}, "notes_on_the_results": {"notes": ["Relaxed LaPdBi: space group F-43m, 3 atoms in the primitive cell, 27.23 Å³ per atom, 9.24 g/cm³", "Neighbours: La has 4 Pd at 2.98 Å and 6 Bi at 3.44 Å. Pd has 4 Bi at 2.98 Å and 4 La at 2.98 Å. Bi has 4 Pd at 2.98 Å and 6 La at 3.44 Å.", "Formation energy: −1.141 eV per atom, from double hcp La (space group P6_3/mmc), fcc Pd (space group Fm-3m, ferromagnetic in SCAN, unlike the real metal) and rhombohedral Bi (space group R-3m).", "Magnetism: no moments survive from a start with parallel spins.", "Band gap (SCAN): 0.42 eV, direct, at Γ. Spin–orbit coupling, which is left out, may narrow or close this gap. In our tests on 266 insulators with bismuth, pooled over methods from PBE and r²SCAN to hybrids and G₀W₀, it took 0.45 eV off the gap in the median, and up to 1.7."]}, "run_times": {"this_calculation": ["VASP, SCAN single point, 2 runs (3 atoms): 57 s (6×6×6 k-mesh) and 70 s (4×4×4 k-mesh, spin-polarised, light settings) on 4 vCPUs (AMD EPYC).", "The learned potential PET-OMat, finite-difference Hessian to precondition DFT's relaxation (3 atoms): 8 s on 4 vCPUs (Intel Xeon).", "VASP, SCAN relaxation (3 atoms, 5×5×5 k-mesh, 3 steps): 2.2 min on 4 vCPUs (AMD EPYC).", "VASP, SCAN single point with band energies (3 atoms, 6×6×6 k-mesh, bands at 76 k-points): 3.0 min on 4 vCPUs (AMD EPYC).", "Together these used 30 vCPU-minutes."]}}